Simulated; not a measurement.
{"formula": "La2Sc2Bi2P", "space_group": "I4/mmm", "property": "plasma frequency and Fermi velocity", "method": {"name": "r²SCAN+rVV10", "program": "The DFT code and BoltzTraP2 26.3.1", "known_error": "In our tests on 28 metals, its plasma frequencies missed the measured ones by 13% in the median and were mostly too high, most of all in the magnets Fe and FeSn, at 1.7 and 2.6 times the measured."}, "notes": ["BoltzTraP2 interpolated the bands from 638 irreducible k-points. The sums over the Fermi surface are at 300 K, without spin–orbit coupling. The plasma frequency is Drude's, unscreened. All electrons are taken to have one mean free path λ, which isn't calculated. Correlations that make electrons heavier are left out."], "structure": {"cell": {"a": 4.872, "c": 16.793}, "sites": [["La", "4e", 0, 0, 0.1695], ["Sc", "4c", 0, 0.5, 0], ["Bi", "4e", 0, 0, 0.3705], ["P", "2a", 0, 0, 0]], "relaxed_in": "r²SCAN+rVV10", "starting_structure": "a calculated one from the Alexandria database"}, "values": {"plasma_frequency_eV": 2.81, "rms_fermi_velocity_1e5_m_per_s": 3.28, "resistivity_times_mean_free_path_1e-16_ohm_m2": 21.8, "lowest_plasma_frequency_eV": 2.4, "highest_plasma_frequency_eV": 3.0, "resistivity_times_mean_free_path_along_best_axis_1e-16_ohm_m2": 19.4, "resistivity_times_mean_free_path_along_worst_axis_1e-16_ohm_m2": 29.1}, "ground_state": {"method": "r²SCAN+rVV10", "program": "dft", "energy_above_hull_meV_per_atom": 98, "magnetic_order": "none"}, "notes_on_the_results": {"notes": ["The plasma frequency is 3.00 eV in the ab plane and 2.40 along c, with a root mean square of 2.81. On their own k-mesh, these sums have 0.80 states per eV and atom at the Fermi level.", "The resistivity times λ is 19.4 × 10⁻¹⁶ Ω m² in the ab plane and 29.1 along c, with a harmonic mean of 21.8."]}, "run_times": {"this_property": ["r²SCAN+rVV10 single point with band energies (7 atoms, 243 k-points, bands at 46 k-points): 15 s on 4 vCPUs (AMD EPYC).", "r²SCAN+rVV10 single point with band energies, 6 runs (7 atoms, 243 k-points): from 6 s (bands at 108 k-points) to 18 s (bands at 638 k-points) on 16 vCPUs (AMD EPYC), summing to 66 s.", "BoltzTraP2, band interpolation and Boltzmann transport, 4 runs (7 atoms, 6 bands): from 3 s (108 irreducible k-points) to 5 s (638 irreducible k-points) on 4 vCPUs (AMD EPYC), summing to 16 s.", "Together these used 20 vCPU-minutes."]}}